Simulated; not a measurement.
{"material": "amorphous Si₅₀Li₂₃Al₁₅Sr₁₂ oxide", "nominal_atomic_percent": {"Al": 6.1, "Li": 9.35, "O": 59.35, "Si": 20.33, "Sr": 4.88}, "how_its_cells_were_made": "The learned potential PET-MAD-S 1.6 cooled 6 melts of about 102 atoms (starting temperature 4000 to 4400 K) at 110 to 120 K/ps, with its pressure corrected to DFT's, to 45% of their starting temperature, and then to 300 K in a few ps. VASP, in r²SCAN+rVV10 without spin, then relaxed each glass's atoms and volume at 0 K. Springs kept the hot anions from pairing. So fast a quench leaves more disorder than a real glass has, and the composition may really crystallise or unmix.", "cell": "Number 6 of 6. One cell's values scatter about the glass's.", "atoms_in_the_cell": {"Al": 6, "Li": 10, "O": 61, "Si": 21, "Sr": 5}, "structure": {"method": "A learned potential's quench, last relaxed in r²SCAN+rVV10 by our DFT code.", "cubic_cell_side_angstrom": 11.057, "positions_angstrom": {"Al": [[4.75, 9.69, 8.05], [8.46, 2.17, 8.2], [7.53, 10.3, 9.15], [5.27, 2.09, 3.77], [0.27, 10.58, 5.74], [5.69, 7.36, 3.25]], "Li": [[4.48, 3.08, 6.62], [6.82, 7.37, 9.32], [3.18, 2.85, 8.81], [6.33, 9.06, 0.16], [1.07, 2.12, 8.43], [1.72, 8.73, 7.22], [3.46, 3.3, 1.23], [2.58, 5.58, 1.29], [4.73, 0.01, 5.62], [5.7, 5.14, 4.66]], "O": [[8.79, 2.01, 4.16], [8.69, 4.43, 0.89], [1.24, 7.59, 3.17], [10.38, 9.82, 1.39], [5.55, 0.98, 10.43], [10.55, 10.43, 9.93], [6.66, 5.96, 3.0], [8.15, 9.89, 10.78], [1.56, 10.1, 2.86], [9.11, 7.06, 4.77], [9.65, 10.69, 5.11], [5.93, 1.94, 1.98], [0.73, 5.95, 10.77], [9.79, 5.42, 6.93], [10.03, 1.35, 8.23], [4.32, 5.33, 0.59], [2.35, 2.65, 6.94], [3.64, 1.29, 1.05], [1.31, 8.39, 10.17], [5.1, 2.87, 8.47], [8.82, 10.03, 8.01], [10.58, 0.78, 2.92], [3.96, 1.69, 5.08], [6.66, 8.86, 3.42], [10.81, 7.14, 8.51], [1.09, 0.78, 0.95], [5.78, 10.5, 1.51], [1.37, 0.76, 5.3], [4.99, 9.17, 6.38], [1.77, 4.18, 9.09], [5.19, 7.06, 4.92], [2.95, 7.36, 6.5], [2.94, 10.18, 11.04], [8.23, 3.13, 9.62], [4.81, 0.36, 7.85], [0.35, 10.29, 7.45], [9.92, 7.92, 10.87], [6.34, 7.11, 0.09], [6.14, 9.28, 9.05], [5.83, 0.33, 4.06], [8.11, 2.79, 6.64], [1.9, 3.11, 4.34], [4.53, 7.57, 1.99], [3.87, 4.58, 5.4], [0.94, 9.07, 5.25], [3.17, 9.24, 8.57], [0.33, 5.7, 5.0], [8.12, 10.86, 2.88], [8.08, 7.25, 7.88], [2.31, 1.45, 9.73], [6.49, 3.19, 4.57], [4.22, 3.46, 3.03], [3.39, 8.87, 4.34], [3.83, 7.7, 10.55], [8.93, 4.43, 4.69], [1.79, 3.88, 0.8], [10.84, 5.52, 2.49], [7.18, 0.94, 8.59], [2.37, 5.36, 3.27], [10.67, 3.57, 10.52], [9.15, 5.54, 9.56]], "Si": [[4.8, 6.87, 0.54], [1.82, 8.89, 3.93], [0.17, 7.29, 10.08], [3.15, 4.14, 4.04], [10.22, 10.8, 8.38], [8.03, 3.11, 5.09], [9.23, 0.51, 3.82], [9.36, 6.37, 8.18], [1.08, 4.34, 10.5], [9.74, 5.71, 5.32], [2.37, 1.98, 5.48], [9.72, 9.56, 11.0], [5.24, 0.91, 0.96], [4.08, 8.02, 5.6], [6.55, 10.41, 2.99], [0.89, 6.05, 3.48], [0.43, 10.83, 2.01], [9.14, 4.16, 10.43], [5.57, 1.41, 8.82], [2.46, 0.69, 0.03], [2.84, 8.87, 10.1]], "Sr": [[7.79, 8.68, 5.93], [10.82, 3.19, 2.08], [8.77, 6.71, 2.14], [1.95, 5.21, 6.93], [6.33, 4.28, 1.38]]}}, "density": {"method": "The volume that VASP's r²SCAN+rVV10 gave after the learned potential's quench.", "known_error": "It was 4% from the measured density (root mean square) in 45 oxide glasses and dense films.", "g_per_cm3": 2.75}, "thermal_conductivity": {"method": "Calculated by the harmonic theory of Allen and Feldman, in r²SCAN+rVV10 without spin, by our plane-wave PAW DFT code. That relaxed the cell's atoms again at its volume, to 0.003 eV/Å, and found its force constants by perturbation theory, at 500 eV and Γ. They were interpolated to 4×4×4 wavevectors, with the long-ranged forces of the Born charges. A mode's diffusivity sums its couplings to the others by the heat flux, and we gave that sum's delta function a Gaussian's standard deviation of 1.3 meV, which is four spacings of the lower half of the modes. The modes have Bose–Einstein statistics, and the structure is frozen at every temperature. Anharmonicity, the long free paths of sound waves, any electrons' heat and a film's interfaces are left out.", "known_error": "It usually reads low, and it failed its check on films. For about 55 bulk oxide glasses at room temperature, it gave a median 0.8 of the measured value, and 0.65 to 1.1 for eight in ten. About a quarter of those were measured as diffusivities, which we multiplied by our own heat capacities. For 19 oxide and nitride films the median was 0.8 too, but that range was 0.5 to 1.6, and it predicted the changes between one laboratory's films no better than assuming none. In–Zn and In–Ga–Zn oxides read 0.45 to 0.75, and no oxide of Hf or Zr could be checked. Other temperatures are nearly unchecked, and the cold values can be much lower still, as Si₃N₄'s was at 100 K.", "at_300_k_w_per_m_k": 0.88, "along_x_y_and_z_at_300_k_w_per_m_k": [0.911, 0.879, 0.85], "by_temperature_w_per_m_k": {"100 K": 0.439, "150 K": 0.611, "200 K": 0.731, "250 K": 0.817, "300 K": 0.88, "400 K": 0.964, "500 K": 1.02, "600 K": 1.05}}, "dielectric_response": {"method": "Perturbation theory in r²SCAN+rVV10 by our DFT code, on a shifted 2×2×2 mesh, with the ions' part from the harmonic modes at Γ. One soft mode can dominate that part in a cell.", "known_error": "These weren't themselves checked against measurements. In 356 oxide cells both constants were a median 2% above those of a method in VASP, whose static constant erred by about 25% against measured oxides. That one was 1.6 to 1.8 times too high for five of nine films with much La or Zr, and only 0.4 to 0.6 of the four highest measured constants, those of Nb₂O₅, SrTa₂O₆, LaLuO₃ and a bismuth borate.", "electronic_dielectric_constant": 2.44, "static_dielectric_constant": 6.86, "mean_born_charges_e": {"Al": 2.62, "Li": 1.06, "O": -1.69, "Si": 3.09, "Sr": 2.4}}, "run_times": ["r²SCAN+rVV10 relaxation, perturbation theory with a field and Allen–Feldman sums in our DFT code (103 atoms): 556 s on 16 vCPUs (AMD EPYC)."]}